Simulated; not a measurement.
{"formula": "Zn2Si2AsP3", "space_group": "C2", "property": "point defect", "of": {"defect": "Al on Zn's site"}, "method": {"name": "r²SCAN supercell at one k-point, searched from several starting structures in PBEsol, corrected for its size, and set against HSE06's band edges", "program": "VASP 6.6.1, with our DFT code for the band edges and the permittivity, and pydefect 0.10.1 for the correction", "known_error": "Twenty donors' levels were 0.15 eV from measured ones on average, but the seven deeper than 0.1 eV were 0.4 off and the worst 1.4; formation energies were 0.5 eV off for Schottky and Frenkel pairs, nearly all in halides, and a like calculation of neutral oxygen vacancies was 0.8 eV off."}, "notes": ["Charges from +1 to −1 were calculated, in a supercell of 48 atoms whose images lie 10.1 Å apart. There, at one k-point, VASP relaxed nine defect structures with PBEsol, and then, with r²SCAN, the best at each charge that the defect held. A relaxation stops, often at its first step in the second functional, once it is predicted to gain under 4 meV more in the first or 8 meV in the second, and that gain is counted. One that runs out of steps may have up to 50 meV left. The size correction (after Kumagai and Oba) uses a static permittivity of 11.5 to 11.6 by axis.", "The remaining notes are on the crystal's structure and ground state.", "The gap in r²SCAN is typically 20 to 30% too narrow, by our tests."], "structure": {"cell": {"a": 11.867, "b": 5.424, "c": 5.443, "beta": 116.99}, "sites": [["Zn", "4c", 0.1287, 0, 0.8704], ["Si", "4c", 0.1269, 0.5136, 0.3824], ["As", "2a", 0, 0.2698, 0], ["P", "2b", 0, 0.7427, 0.5], ["P", "4c", 0.2499, 0.7595, 0.268]], "relaxed_in": "r²SCAN", "starting_structure": "a calculated one from the Materials Project"}, "values": {"host_band_gap_eV": 1.9, "stable_charges": [1, 0], "further_charges_may_be_stable": true, "transition_levels": [{"charges": "+1/0", "above_valence_band_eV": 1.86, "below_conduction_band_eV": 0.04, "kind": "shallow donor"}], "formation_energy_with_fermi_level_at_valence_band_top_eV": {"+1": -0.68, "0": 1.18, "-1": 3.62}, "formation_energy_with_fermi_level_in_mid_gap_eV": 0.27, "growth_for_these_energies": {"favours_the_defect": "most", "chemical_potentials_from_elements_at_0_K_eV": {"Al": -1.0, "Zn": -0.62}, "in_equilibrium_with": ["solid ZnSiP₂ from the Materials Project", "solid AlAs from the Materials Project", "solid SiAs (structure by analogy)"]}}, "ground_state": {"method": "r²SCAN", "program": "our DFT code", "energy_above_hull_meV_per_atom": 4, "magnetic_order": "none"}, "notes_on_the_results": {"notes": ["Aligned by the mean electrostatic potential, HSE06's valence-band top lies 0.30 eV below r²SCAN's, and its conduction-band bottom 0.10 eV above r²SCAN's, whose gap is 1.50 eV with the supercell's settings. Unless it is said below, a deep level stays put while those edges move, so its depth changes by that edge's shift.", "The level (+1/0) is shallow: no deeper state of its electron was found by a search that began in PBEsol, and a hydrogen-like model with a calculated band mass of 0.36 free-electron masses binds it by roughly 0.037 eV. No negative state was found to be stable in the gap (though the crossing (+1/−1) lies only 0.25 eV inside the conduction band).", "At a charge of +1, it has 3 P at 2.38 Å and 1 As at 2.44 Å, where Zn had 3 P at 2.37 Å and 1 As at 2.44 Å.", "At a charge of −1 it or the atoms near it can rearrange, but the best such structure that was found misses being stable by 0.55 eV where it comes nearest: it has 3 P at 2.37 to 2.53 Å, 1 As at 2.45 Å and 1 Si at 2.65 Å, where Zn had 3 P at 2.37 Å and 1 As at 2.44 Å, and lies 0.3 Å off the site, and one Si atom has moved 1.1 Å towards the defect's site.", "These energies put the crystal 4 meV per atom above its competing phases, which is within the functional's error, so the chemical potentials are those at which those phases coexist.", "At a charge of −1 each of the search's usual starting structures that settled in PBEsol left the extra electrons in its conduction band, which lies too low, or just below it, in an orbital that reaches far from the defect. In the perfect supercell, the best of nine other k-points puts the lowest empty level 0.48 eV higher than the usual one does. So four distorted starting structures were relaxed again at that k-point, whose total energies can't be set against the usual one's. The lowest structure that kept those electrons localised was relaxed in r²SCAN at the usual k-point, and kept them there too. Their orbital's largest share, 23%, is on one Si.", "With the Fermi level less than 0.68 eV above the valence-band top its energy is below zero, so it would form until it had pushed the Fermi level back.", "A DX centre isn't ruled out, since the search tried only a few distorted starting structures at a charge of −1. Only the nearest neighbours are listed, so longer bonds may be left out."]}, "run_times": {"this_property": ["Our DFT code, r²SCAN single point (8 atoms, 60 k-points): 5 s on 4 vCPUs (Intel Xeon).", "Our DFT code, HSE06 single point with band energies (8 atoms, 5×5×5 k-mesh, bands at 3 k-points): 59 s on 16 vCPUs (Intel Xeon).", "Our DFT code, r²SCAN single point with band energies (8 atoms, 128 k-points, bands at 4 k-points): 8 s on 4 vCPUs (Intel Xeon).", "Our DFT code, r²SCAN DFPT Γ-point phonons, permittivity and Born charges with their ground state (8 atoms, 128 k-points, 320-point k-mesh for the field's response in a reduced basis): 3.0 min on 16 vCPUs (Intel Xeon).", "pydefect, finite-size charge corrections, 9 runs: 2 to 4 s each on 4 vCPUs, summing to 22 s.", "Its runs, timed or not, include those on the perfect crystal, and any on an element, but not those behind its hull of competing phases."]}}